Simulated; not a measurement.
{"formula": "C12H6F6N2O", "space_group": "C2/c", "property": "refractive index and optical absorption", "method": {"name": "r²SCAN+rVV10 by independent particles, moved to HSE06's gap, without excitons, local fields, phonons or spin–orbit coupling", "program": "dft", "known_error": "In our tests on three crystals of molecules or rare-gas atoms the refractive index was 6 to 9% too high, partly because their relaxed cells are denser than the measured ones."}, "notes": ["Local fields, which are strong in a molecule or a molecular ion, would lower the index most along its bonds, and can halve the birefringence, though they hardly changed a carbonate's.", "The onsets rest on HSE06's gap, which is too narrow in such crystals, and leave out excitons, which lower a real edge and so take back much of that error, or reverse it. In our two tests, that gap lay 0.3 and 0.4 eV above the measured edge of absorption.", "Coordinates of k are in the reciprocal axes of the conventional cell.", "The remaining notes are on the crystal's structure and ground state.", "In a crystal of molecules, the gap in r²SCAN+rVV10 was typically 35 to 45% narrower than by G₀W₀ in our tests."], "structure": {"cell": {"a": 10.681, "b": 11.455, "c": 10.058, "beta": 113.3}, "sites": [["C", "8f", 0.0059, 0.1896, 0.0482], ["C", "8f", 0.0696, 0.4433, 0.8744], ["C", "8f", 0.0799, 0.294, 0.0246], ["C", "8f", 0.1934, 0.4891, 0.9694], ["C", "8f", 0.2047, 0.3289, 0.1273], ["C", "8f", 0.2385, 0.0699, 0.9021], ["H", "8f", 0.1413, 0.0383, 0.8257], ["H", "8f", 0.233, 0.4323, 0.441], ["H", "8f", 0.2563, 0.2789, 0.2251], ["O", "4e", 0, 0.4954, 0.25], ["N", "8f", 0.0117, 0.3493, 0.9], ["F", "8f", 0.0413, 0.1193, 0.5687], ["F", "8f", 0.085, 0.1244, 0.1607], ["F", "8f", 0.1041, 0.2224, 0.4261]], "relaxed_in": "r²SCAN+rVV10", "starting_structure": "a measured one from the Crystallography Open Database"}, "values": {"refractive_index_at_long_wavelengths": 1.67, "electronic_permittivity": 2.77, "refractive_index_at_589_nm": 1.7, "refractive_index_at_589_nm_by_polarisation": {"at 28° from a": 1.57, "along b": 1.7, "at 51° from c": 1.82}, "birefringence_at_long_wavelengths": 0.232, "birefringence_at_589_nm": 0.256, "abbe_number": 26, "onset_of_direct_absorption_at_1_per_μm_eV": 4.62, "onset_above_band_gap_eV": 0.03, "onset_of_direct_absorption_at_10_per_μm_eV": 5.01, "direct_absorption_at_589_nm_per_μm": 0, "efficiency_of_an_ideal_solar_cell_0.5_μm_thick_by_direct_absorption_percent": 0.0}, "ground_state": {"method": "r²SCAN+rVV10", "program": "dft", "energy_above_hull_meV_per_atom": 268, "magnetic_order": "none"}, "notes_on_the_results": {"notes": ["Every transition is moved up by 0.87 eV, which makes the least direct gap 4.62 eV, as in HSE06. The band gap in HSE06 is 4.58 eV, and without phonons nothing is absorbed between the two.", "The transition across r²SCAN+rVV10's least direct gap, at a point near k = (0.29, 0.04, 0.07), is weak: its Kane energy 2|p|²/m is 0.19 eV, as a mean over polarisations. The first transition at that point whose mean Kane energy is 1 eV or more lies 0.71 eV higher.", "Some polarisation reaches 1 per μm at 4.62 eV, and at 5.09 eV all of them do, a spread of 0.48 eV. The first polarisation lies along a and the last at 43° from c, 68° apart.", "Up to 12 eV, the mean ε₂, smoothed by 0.1 eV, has peaks of 4.2 at 5.6 eV, 2.5 at 6.3 eV and 2.7 at 6.7 eV.", "The remaining notes are on the crystal's structure and ground state.", "Its volume ends 6% smaller than in the measured structure from which it began. The calculation leaves out thermal and zero-point expansion."]}, "run_times": {"this_property": ["HSE06 single point with band energies (54 atoms, 12 k-points, bands at 5 k-points): 70 s on 16 vCPUs (Intel Xeon).", "r²SCAN+rVV10 single point with independent-particle optics (54 atoms, 32 k-points, 16-point k-mesh for the optics, 246 bands, k·p interpolation between the k-points): 25 s on 16 vCPUs (AMD EPYC).", "r²SCAN+rVV10 single point with independent-particle optics (54 atoms, 32 k-points, 1 k-point for the optics, 83 empty bands): 35 s on 16 vCPUs (Intel Xeon).", "Together these used 35 vCPU-minutes."]}}